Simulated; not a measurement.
{"series": "The ions of Nb(NtBu)Fₙ, in the gas", "what_changes": "the number of F ligands, n", "about": "These values are gathered from the members' own records, and the series may have further members that aren't given here. A pair of members is compared in the methods that have both. The methods disagree on it if two put it in opposite orders, each by more than any stated margin, and it's otherwise too close to tell if one is within that margin. Signs are counted likewise. A percentage is null where the mean size is within the margin. Agreement between methods doesn't show that they're right.", "quantities": [{"quantity": "the vertical ionisation energy, in eV", "methods_and_checks": ["Single points in PySCF, in a triple-zeta basis with diffuse functions (quadruple zeta for CCSD(T)), on ωB97X-D3(BJ) structures, with a shared spin–orbit shift and, unless the value is vertical, zero-point energy. A member may never have been made. The check that follows covers only the members that are marked as within it. On 24 measured vertical ionisation energies of transition metals' compounds (d⁰ and d¹⁰ halides and oxides, metallocenes and two carbonyls), ωB97M-V is off by a mean of 0.22 eV (2.3%), which passes the limit of 5% that was set beforehand, as do its trends."], "members": [{"member": "Nb(NtBu)", "note": "In the reference determinant of B2GP-PLYP-D3(BJ), Nb(NtBu)⁺ at the neutral's structure is a mixture of spins (⟨S²⟩ is 2.21, against 2.00 for a pure triplet), which makes B2GP-PLYP-D3(BJ) less sure.", "ωB97M-V": 6.27, "PBE0-D3(BJ)": 6.48, "r²SCAN-D4": 6.48, "B2GP-PLYP-D3(BJ)": 6.43, "CCSD(T)": 6.46}, {"member": "Nb(NtBu)F", "ωB97M-V": 7.03, "PBE0-D3(BJ)": 7.07, "r²SCAN-D4": 7.04, "B2GP-PLYP-D3(BJ)": 7.02, "CCSD(T)": 7.01}, {"member": "Nb(NtBu)F2", "ωB97M-V": 8.04, "PBE0-D3(BJ)": 8.03, "r²SCAN-D4": 7.97, "B2GP-PLYP-D3(BJ)": 7.94}, {"member": "Nb(NtBu)F3", "ωB97M-V": 10.02, "PBE0-D3(BJ)": 9.85, "r²SCAN-D4": 9.64, "B2GP-PLYP-D3(BJ)": 10.28}], "agreement": {"margin": 0.05, "all methods": {"on_each_member's_sign": {"agree": 4, "disagree": 0}, "on_each_pair's_order": {"agree": 6, "disagree": 0}}, "PBE0-D3(BJ) against ωB97M-V": {"on_each_member's_sign": {"agree": 4, "disagree": 0}, "on_each_pair's_order": {"agree": 6, "disagree": 0}, "mean_difference": 0.0175, "mean_absolute_difference_as_percent_of_the_mean_size": 1.4, "mean_absolute_difference_in_changes_between_members_as_percent_of_their_mean_size": 9.7}, "r²SCAN-D4 against ωB97M-V": {"on_each_member's_sign": {"agree": 4, "disagree": 0}, "on_each_pair's_order": {"agree": 6, "disagree": 0}, "mean_difference": -0.0575, "mean_absolute_difference_as_percent_of_the_mean_size": 2.1, "mean_absolute_difference_in_changes_between_members_as_percent_of_their_mean_size": 15.1}, "B2GP-PLYP-D3(BJ) against ωB97M-V": {"on_each_member's_sign": {"agree": 4, "disagree": 0}, "on_each_pair's_order": {"agree": 6, "disagree": 0}, "mean_difference": 0.0775, "mean_absolute_difference_as_percent_of_the_mean_size": 1.7, "mean_absolute_difference_in_changes_between_members_as_percent_of_their_mean_size": 10.2}, "CCSD(T) against ωB97M-V": {"on_each_member's_sign": {"agree": 2, "disagree": 0}, "on_each_pair's_order": {"agree": 1, "disagree": 0}, "mean_difference": 0.085, "mean_absolute_difference_as_percent_of_the_mean_size": 1.6, "mean_absolute_difference_in_changes_between_members_as_percent_of_their_mean_size": 27.6}}}, {"quantity": "the adiabatic ionisation energy, in eV", "methods_and_checks": ["Single points in PySCF, in a triple-zeta basis with diffuse functions (quadruple zeta for CCSD(T)), on ωB97X-D3(BJ) structures, with a shared spin–orbit shift and, unless the value is vertical, zero-point energy. A member may never have been made. Each ion has the lowest form that any start reached. Other isomers weren't searched for, and may lie lower. The check that follows covers only the members that are marked as within it. On 23 measured adiabatic ionisation energies of transition metals' compounds (small oxides, carbonyls, Cp compounds and three monofluorides), ωB97M-V is off by a mean of 0.22 eV (2.9%), which passes the limit of 5% that was set beforehand, as do its trends."], "members": [{"member": "Nb(NtBu)", "ωB97M-V": 6.26, "PBE0-D3(BJ)": 6.48, "r²SCAN-D4": 6.47, "B2GP-PLYP-D3(BJ)": 6.39, "CCSD(T)": 6.47}, {"member": "Nb(NtBu)F", "ωB97M-V": 6.82, "PBE0-D3(BJ)": 6.82, "r²SCAN-D4": 6.78, "B2GP-PLYP-D3(BJ)": 6.71, "CCSD(T)": 6.79}, {"member": "Nb(NtBu)F2", "ωB97M-V": 7.67, "PBE0-D3(BJ)": 7.6, "r²SCAN-D4": 7.53, "B2GP-PLYP-D3(BJ)": 7.51}, {"member": "Nb(NtBu)F3", "ωB97M-V": 9.39, "PBE0-D3(BJ)": 9.21, "r²SCAN-D4": 9.04, "B2GP-PLYP-D3(BJ)": 9.6}], "agreement": {"margin": 0.05, "all methods": {"on_each_member's_sign": {"agree": 4, "disagree": 0}, "on_each_pair's_order": {"agree": 6, "disagree": 0}}, "PBE0-D3(BJ) against ωB97M-V": {"on_each_member's_sign": {"agree": 4, "disagree": 0}, "on_each_pair's_order": {"agree": 6, "disagree": 0}, "mean_difference": -0.0075, "mean_absolute_difference_as_percent_of_the_mean_size": 1.6, "mean_absolute_difference_in_changes_between_members_as_percent_of_their_mean_size": 12.4}, "r²SCAN-D4 against ωB97M-V": {"on_each_member's_sign": {"agree": 4, "disagree": 0}, "on_each_pair's_order": {"agree": 6, "disagree": 0}, "mean_difference": -0.08, "mean_absolute_difference_as_percent_of_the_mean_size": 2.5, "mean_absolute_difference_in_changes_between_members_as_percent_of_their_mean_size": 17.4}, "B2GP-PLYP-D3(BJ) against ωB97M-V": {"on_each_member's_sign": {"agree": 4, "disagree": 0}, "on_each_pair's_order": {"agree": 6, "disagree": 0}, "mean_difference": 0.0175, "mean_absolute_difference_as_percent_of_the_mean_size": 2.0, "mean_absolute_difference_in_changes_between_members_as_percent_of_their_mean_size": 13.2}, "CCSD(T) against ωB97M-V": {"on_each_member's_sign": {"agree": 2, "disagree": 0}, "on_each_pair's_order": {"agree": 1, "disagree": 0}, "mean_difference": 0.09, "mean_absolute_difference_as_percent_of_the_mean_size": 1.8, "mean_absolute_difference_in_changes_between_members_as_percent_of_their_mean_size": 42.9}}}, {"quantity": "the adiabatic electron affinity, in eV", "methods_and_checks": ["Single points in PySCF, in a triple-zeta basis with diffuse functions (quadruple zeta for CCSD(T)), on ωB97X-D3(BJ) structures, with a shared spin–orbit shift and, unless the value is vertical, zero-point energy. A member may never have been made. Each ion has the lowest form that any start reached. Other isomers weren't searched for, and may lie lower. The check that follows covers only the members that are marked as within it. On 36 measured adiabatic electron affinities of transition metals' compounds (mostly oxides and carbonyls, with only two halides), ωB97M-V is off by a mean of 0.20 eV (9.8%), which passes the limit of 12% that was set beforehand, as do its trends."], "members": [{"member": "Nb(NtBu)", "note": "In the reference determinant of CCSD(T), Nb(NtBu)⁻ is a mixture of spins (⟨S²⟩ is 2.29, against 2.00 for a pure triplet), which makes CCSD(T) and B2GP-PLYP-D3(BJ) less sure.", "ωB97M-V": 0.93, "PBE0-D3(BJ)": 0.71, "r²SCAN-D4": 0.69, "B2GP-PLYP-D3(BJ)": 0.77, "CCSD(T)": 1.05}, {"member": "Nb(NtBu)F", "note": "The doublet of Nb(NtBu)F⁻ lies too close to its quartet to be sure of its spin.", "ωB97M-V": 1.2, "PBE0-D3(BJ)": 1.22, "r²SCAN-D4": 1.19, "B2GP-PLYP-D3(BJ)": 1.08, "CCSD(T)": 1.23}, {"member": "Nb(NtBu)F2", "ωB97M-V": 1.29, "PBE0-D3(BJ)": 1.09, "r²SCAN-D4": 1.05, "B2GP-PLYP-D3(BJ)": 1.21}, {"member": "Nb(NtBu)F3", "ωB97M-V": 0.88, "PBE0-D3(BJ)": 0.78, "r²SCAN-D4": 0.76, "B2GP-PLYP-D3(BJ)": 0.67}], "agreement": {"margin": 0.05, "all methods": {"on_each_member's_sign": {"agree": 4, "disagree": 0}, "on_each_pair's_order": {"agree": 4, "disagree": 2}}, "PBE0-D3(BJ) against ωB97M-V": {"on_each_member's_sign": {"agree": 4, "disagree": 0}, "on_each_pair's_order": {"agree": 4, "disagree": 1, "too_close_to_tell": 1}, "mean_difference": -0.125, "mean_absolute_difference_as_percent_of_the_mean_size": 12.6, "mean_absolute_difference_in_changes_between_members_as_percent_of_their_mean_size": 54.7}, "r²SCAN-D4 against ωB97M-V": {"on_each_member's_sign": {"agree": 4, "disagree": 0}, "on_each_pair's_order": {"agree": 4, "disagree": 1, "too_close_to_tell": 1}, "mean_difference": -0.153, "mean_absolute_difference_as_percent_of_the_mean_size": 14.2, "mean_absolute_difference_in_changes_between_members_as_percent_of_their_mean_size": 54.0}, "B2GP-PLYP-D3(BJ) against ωB97M-V": {"on_each_member's_sign": {"agree": 4, "disagree": 0}, "on_each_pair's_order": {"agree": 5, "disagree": 0, "too_close_to_tell": 1}, "mean_difference": -0.142, "mean_absolute_difference_as_percent_of_the_mean_size": 13.3, "mean_absolute_difference_in_changes_between_members_as_percent_of_their_mean_size": 28.7}, "CCSD(T) against ωB97M-V": {"on_each_member's_sign": {"agree": 2, "disagree": 0}, "on_each_pair's_order": {"agree": 1, "disagree": 0}, "mean_difference": 0.075, "mean_absolute_difference_as_percent_of_the_mean_size": 7.0, "mean_absolute_difference_in_changes_between_members_as_percent_of_their_mean_size": 33.3}}}, {"quantity": "the peak of the total cross section for ionisation by electrons, in Å²", "methods_and_checks": ["The binary-encounter-Bethe (BEB) model, on PySCF's Hartree–Fock orbitals with its threshold moved to DFT's ionisation energy, or on G₀W₀'s levels from ωB97X-D3(BJ). Both have core potentials beyond Ne. On 1 measured peak cross section of a transition metal's compound, BEB on Hartree–Fock's levels is off by 0.30 Å² (2.0%), but that is too few to judge."], "members": [{"member": "Nb(NtBu)", "BEB on Hartree–Fock's levels": 19.1, "BEB on G₀W₀'s levels": 22.1}, {"member": "Nb(NtBu)F", "BEB on Hartree–Fock's levels": 18.2, "BEB on G₀W₀'s levels": 20.9}, {"member": "Nb(NtBu)F2", "BEB on Hartree–Fock's levels": 17.7, "BEB on G₀W₀'s levels": 20.5}, {"member": "Nb(NtBu)F3", "BEB on Hartree–Fock's levels": 18.0, "BEB on G₀W₀'s levels": 20.6}], "agreement": {"BEB on G₀W₀'s levels against BEB on Hartree–Fock's levels": {"on_each_member's_sign": {"agree": 4, "disagree": 0}, "on_each_pair's_order": {"agree": 6, "disagree": 0}, "mean_difference": 2.78, "mean_absolute_difference_as_percent_of_the_mean_size": 15.2, "mean_absolute_difference_in_changes_between_members_as_percent_of_their_mean_size": 29.5}}}, {"quantity": "the mean static electronic polarisability, in Å³", "methods_and_checks": ["ωB97M-V without its VV10 term, in PySCF, with all electrons in x2c-TZVPPall and diffuse functions. The polarisability is the electronic part alone, from the dipole in small static fields. The check that follows covers only the members that are marked as within it. On 16 measured polarisabilities (of hydrides, halides, three metallocenes and OsO4), ωB97M-V is off by a mean of 0.31 Å³ (3.6%), which passes the limit of 6% that was set beforehand, as do its trends."], "members": [{"member": "Nb(NtBu)", "ωB97M-V": 24.1}, {"member": "Nb(NtBu)F", "ωB97M-V": 18.3}, {"member": "Nb(NtBu)F2", "ωB97M-V": 15.2}, {"member": "Nb(NtBu)F3", "ωB97M-V": 14.4}]}]}